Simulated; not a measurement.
{"formula": "Ca5Pt3", "space_group": "I4/mcm", "property": "electric field gradients and quadrupole couplings", "method": {"name": "r²SCAN", "program": "dft", "known_error": "These runs use's own PAW data, which differ from the ground state's."}, "notes": ["The gradients are for atoms at rest. Vzz is the tensor's principal value of largest size. A coupling is the size of eQVzz/h, for the isotope's tabulated quadrupole moment Q (Stone, IAEA, INDC(NDS)-0833, 2021). A site's number counts its element's sites in the structure's order.", "Spin–orbit coupling is left out, which can move the gradients at and beside Pt. In our tests it moved some heavy elements' by next to nothing, and Bi's in Bi₂Se₃ by over half.", "The remaining notes are on the crystal's structure and ground state.", "A crystal with this formula and space group has been made, but this one began from another, predicted structure, and needn't have the same arrangement of atoms."], "caution": "Some of these results are doubtful; see the notes after them.", "structure": {"cell": {"a": 7.565, "c": 14.104}, "sites": [["Ca", "4c", 0, 0, 0], ["Ca", "16l", 0.1734, 0.6734, 0.1417], ["Pt", "4a", 0, 0, 0.25], ["Pt", "8h", 0.3738, 0.8738, 0]], "relaxed_in": "r²SCAN", "starting_structure": "a guess, made by putting other elements into another crystal's structure, and relaxing or resizing it with learned potentials"}, "values": {"sites": {"Ca1": {"Vzz_1e21_V_per_m2": 3.03, "asymmetry": 0.0, "isotope": "43Ca", "quadrupole_coupling_size_MHz": 2.99, "highest_NQR_line_MHz": 0.64}, "Ca2": {"Vzz_1e21_V_per_m2": -0.51, "asymmetry": 0.48, "isotope": "43Ca", "quadrupole_coupling_size_MHz": 0.5, "highest_NQR_line_MHz": 0.105}, "Pt1": {"Vzz_1e21_V_per_m2": -5.57, "asymmetry": 0.0, "Vzz_axis": "along c (towards a neighbouring Ca)"}, "Pt2": {"Vzz_1e21_V_per_m2": -20.8, "asymmetry": 0.06, "Vzz_axis": "at right angles to c (towards a neighbouring Pt)"}}}, "ground_state": {"method": "r²SCAN", "program": "dft", "energy_above_hull_meV_per_atom": 7, "magnetic_order": "none"}, "notes_on_the_results": {"notes": ["At Pt1, a coarser mesh of k-points changes the gradient by 10%.", "By Löwdin's projections in the DFT code, Pt1's d orbitals hold 9.27 electrons, and dxy + dx²−y² − (dxz + dyz)/2 − dz² is −0.01, with z along the axis of Vzz; Pt2's d orbitals hold 9.22 electrons, and dxy + dx²−y² − (dxz + dyz)/2 − dz² is +0.04, with z along the axis of Vzz. These counts move charge from anions to cations, so they compare only between sites with like neighbours, and to about 0.03 electron. A positive imbalance makes Vzz more positive, but uneven p orbitals, which aren't counted, often outweigh it.", "The gradient at Pt1 and Pt2 is what is left of large parts that cancel.", "At Ca1 and Ca2, a coarser mesh of k-points may change the gradient by up to a quarter, or by 0.04 × 10²¹ V/m² where it is small.", "We haven't compared a gradient at Pt1 and Pt2 with measurement, so the known error doesn't cover it."]}, "run_times": {"this_property": ["r²SCAN single point with electric field gradients (16 atoms, 432 k-points): 1.7 min on 4 vCPUs (Intel Xeon).", "r²SCAN single point with electric field gradients on a coarser k-mesh as a check (16 atoms, 245 k-points): 2.3 min on 4 vCPUs (Intel Xeon).", "r²SCAN single point (16 atoms, 245 k-points): 61 s on 4 vCPUs (Intel Xeon).", "Together these used 20 vCPU-minutes."]}}